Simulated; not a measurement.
{"formula": "La2MgGeO6", "space_group": "R-3", "property": "shifts of the vibrations at Γ with pressure", "method": {"name": "harmonic modes at Γ, from force constants by perturbation theory in r²SCAN, in cells with 2% less and more volume, with the shape and atoms relaxed", "program": "The DFT code, with our own scripts for the modes and their slopes", "known_error": "In our tests on 14 insulators without moments, half of 62 measured slopes, all under 10 cm⁻¹ per GPa, were met within 0.4, and nine in ten within 1.1."}, "notes": ["A Grüneisen parameter is −d ln ν/d ln V, and a slope is that times the frequency over the bulk modulus, both at zero pressure and 0 K.", "Under 50 cm⁻¹ neither a Grüneisen parameter nor a slope counts as a value, since a small error in the forces can change them much.", "In our tests, two codes' Grüneisen parameters differed by up to 0.15 for lines above 170 cm⁻¹, and mostly by up to 0.4 for those from 90 to 150, and none under 90 was compared. For a line near 90 cm⁻¹ that pressure softens fast, they were −5.9 and −4.4.", "Polar modes are taken at their transverse frequencies.", "The remaining notes are on the crystal's structure and ground state.", "The gap in r²SCAN is typically 20 to 30% too narrow, by our tests."], "structure": {"cell": {"a": 5.521, "c": 13.334}, "sites": [["La", "6c", 0, 0, 0.2506], ["Mg", "3a", 0, 0, 0], ["Ge", "3b", 0, 0, 0.5], ["O", "18f", 0.0148, 0.4494, 0.2477]], "relaxed_in": "r²SCAN", "starting_structure": "a measured one from the Crystallography Open Database"}, "values": {"highest_mode_slope_cm-1_per_GPa": 6.7, "highest_mode_gruneisen_parameter": 1.54, "least_gruneisen_parameter_of_modes_from_50_cm-1": -0.51, "modes": [{"frequency_cm-1": 43, "symmetry": "Eg", "allowed_in": "Raman", "gruneisen_parameter": null, "slope_cm-1_per_GPa": null, "kinetic_energy_and_motion": "O 86%"}, {"frequency_cm-1": 121, "symmetry": "Ag", "allowed_in": "Raman", "gruneisen_parameter": 3.1, "slope_cm-1_per_GPa": 2.2, "kinetic_energy_and_motion": "La 99%"}, {"frequency_cm-1": 129, "symmetry": "Au", "allowed_in": "infrared", "gruneisen_parameter": 4.6, "slope_cm-1_per_GPa": 3.5, "kinetic_energy_and_motion": "O 43%, La 39%, Ge 16%"}, {"frequency_cm-1": 162, "symmetry": "Eg", "allowed_in": "Raman", "gruneisen_parameter": 0.7, "slope_cm-1_per_GPa": 0.6, "kinetic_energy_and_motion": "La 86%"}, {"frequency_cm-1": 169, "symmetry": "Eu", "allowed_in": "infrared", "gruneisen_parameter": 2.1, "slope_cm-1_per_GPa": 2.1, "kinetic_energy_and_motion": "La 38%, O 37%, Ge 21%"}, {"frequency_cm-1": 258, "symmetry": "Ag", "allowed_in": "Raman", "gruneisen_parameter": -0.51, "slope_cm-1_per_GPa": -0.8, "kinetic_energy_and_motion": "O 100%"}, {"frequency_cm-1": 275, "symmetry": "Eu", "allowed_in": "infrared", "gruneisen_parameter": 1.09, "slope_cm-1_per_GPa": 1.8, "kinetic_energy_and_motion": "O 88%"}, {"frequency_cm-1": 336, "symmetry": "Au", "allowed_in": "infrared", "gruneisen_parameter": 0.91, "slope_cm-1_per_GPa": 1.8, "kinetic_energy_and_motion": "O 48%, Ge 38%"}, {"frequency_cm-1": 366, "symmetry": "Eu", "allowed_in": "infrared", "gruneisen_parameter": 1.14, "slope_cm-1_per_GPa": 2.5, "kinetic_energy_and_motion": "O 54%, Ge 24%, Mg 22%"}, {"frequency_cm-1": 382, "symmetry": "Au", "allowed_in": "infrared", "gruneisen_parameter": 1.76, "slope_cm-1_per_GPa": 4.0, "kinetic_energy_and_motion": "Mg 71%"}, {"frequency_cm-1": 387, "symmetry": "Eu", "allowed_in": "infrared", "gruneisen_parameter": 1.64, "slope_cm-1_per_GPa": 3.8, "kinetic_energy_and_motion": "Mg 65%, Ge 29%"}, {"frequency_cm-1": 403, "symmetry": "Au", "allowed_in": "infrared", "gruneisen_parameter": 0.24, "slope_cm-1_per_GPa": 0.6, "kinetic_energy_and_motion": "O 81%"}, {"frequency_cm-1": 415, "symmetry": "Ag", "allowed_in": "Raman", "gruneisen_parameter": 0.9, "slope_cm-1_per_GPa": 2.2, "kinetic_energy_and_motion": "O 99%"}, {"frequency_cm-1": 457, "symmetry": "Eg", "allowed_in": "Raman", "gruneisen_parameter": 0.85, "slope_cm-1_per_GPa": 2.3, "kinetic_energy_and_motion": "O 100%"}, {"frequency_cm-1": 485, "symmetry": "Eg", "allowed_in": "Raman", "gruneisen_parameter": 2.38, "slope_cm-1_per_GPa": 6.9, "kinetic_energy_and_motion": "O 100%; stretches Ge–O"}, {"frequency_cm-1": 601, "symmetry": "Au", "allowed_in": "infrared", "gruneisen_parameter": 2.15, "slope_cm-1_per_GPa": 7.7, "kinetic_energy_and_motion": "O 93%; stretches Ge–O"}, {"frequency_cm-1": 632, "symmetry": "Eu", "allowed_in": "infrared", "gruneisen_parameter": 1.88, "slope_cm-1_per_GPa": 7.1, "kinetic_energy_and_motion": "O 94%; stretches Ge–O"}, {"frequency_cm-1": 725, "symmetry": "Ag", "allowed_in": "Raman", "gruneisen_parameter": 1.54, "slope_cm-1_per_GPa": 6.7, "kinetic_energy_and_motion": "O 100%; stretches Ge–O"}], "bulk_modulus_GPa": 168, "percent_change_of_axes_for_1_percent_of_volume": {"a": 0.33, "c": 0.33}}, "ground_state": {"method": "r²SCAN", "program": "dft", "energy_above_hull_meV_per_atom": 0, "magnetic_order": "none"}, "notes_on_the_results": {"notes": ["A separate calculation of its harmonic spectrum, by frozen waves, found no imaginary mode at its own wavevectors.", "The remaining notes are on the crystal's structure and ground state.", "The crystal's relaxation began in space group R3 with 10 atoms in the primitive cell, and ended within 0.03 Å of the higher symmetry of space group R-3."]}, "run_times": {"this_property": ["r²SCAN relaxation in a fixed cell, 5 runs (10 atoms, 7×7×7 k-mesh): from 7 s (1 step) to 11 s (4 steps) on 16 vCPUs (AMD EPYC), summing to 44 s.", "r²SCAN DFPT Γ-point phonons with their ground state, 3 runs (10 atoms, 80 k-points): 11 to 12 s each on 16 vCPUs (AMD EPYC), summing to 35 s.", "Together these used 21 vCPU-minutes."]}}